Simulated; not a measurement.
{"formula": "CaLa3Al8", "space_group": "R3m", "property": "optical response and colour of a metal", "method": {"name": "r²SCAN", "program": "dft", "known_error": "In our tests on 21 metals, its reflectance near 633 nm missed the measured one by 4 percentage points in the median, but by 19 to 28 in copper, TiN and AuAl₂, and in an earlier test by 38 in VN."}, "notes": ["The spectrum is that of independent particles, without local fields or spin–orbit coupling. The free electrons' damping isn't calculated, but taken as 0.1 eV. The transitions between bands are smeared by 0.1 eV, and their lifetimes, which would smooth peaks and dips, are left out.", "A reflectance is a flat surface's at normal incidence, and the colour is that of its mirror reflection in daylight. They and ε are means over polarisations. The film is free-standing and has that mean ε, and the sunlight is AM1.5G. The sphere is far smaller than the wavelength, and a value for a range is a mean over photon energy.", "r²SCAN misplaces the f levels of La, so the transitions from or to them are unreliable.", "The lowest plasmon is taken as the first energy at which ε₁ rises through zero with an ε₂ under 2, or under 5 if that zero is sharp. The strongest peak of energy loss can lie far higher. Over 8 eV ε₁ often grazes zero, so the plasmon can be many eV wide, and another zero could have counted. Its energy hasn't been tested against measurement."], "values": {"unscreened_plasma_energy_of_free_electrons_eV": 3.15, "least_unscreened_plasma_energy_over_polarisations_eV": 3.02, "polarisation_of_plasmon_and_onset": "none, as they are those of the mean ε", "lowest_plasmon_eV": 13.14, "interband_onset_eV": null, "reflectance_percent": {"450 nm": 60, "550 nm": 63, "633 nm": 61, "650 nm": 62}, "permittivity_at_633_nm": {"ε1": -4.8, "ε2": 26}, "interband_ε2": {"0.5 eV": 72, "0.75 eV": 66, "1 eV": 47, "1.25 eV": 37, "1.5 eV": 36, "2 eV": 26, "3 eV": 15, "5 eV": 7.0}, "plasmonic_quality_−ε1/ε2_at_633_nm": 0.18, "colour_CIELAB": {"L*": 83, "a*": -1, "b*": 2, "C*": 2}, "sunlight_absorbed_by_an_opaque_piece_percent": 36, "daylight_through_a_10_nm_film_percent": 18, "width_of_hyperbolic_range_eV": 0.0, "absorption_of_a_small_sphere_in_water_um2_per_um3": {"400 to 700 nm": 13, "700 to 1350 nm": 4.0}, "mean_interband_ε2_from_800_to_2500_nm": 51}, "structure": {"cell": {"a": 5.721, "c": 28.073}, "sites": [["Ca", "3a", 0, 0, 0], ["La", "3a", 0, 0, 0.1241], ["La", "3a", 0, 0, 0.4994], ["La", "3a", 0, 0, 0.6253], ["Al", "3a", 0, 0, 0.3125], ["Al", "3a", 0, 0, 0.812], ["Al", "9b", 0.1666, 0.8334, 0.3953], ["Al", "9b", 0.1669, 0.8331, 0.896]], "relaxed_in": "r²SCAN", "starting_structure": "a calculated one from the Alexandria database"}, "ground_state": {"method": "r²SCAN", "program": "dft", "energy_above_hull_meV_per_atom": 4, "magnetic_order": "none"}, "notes_on_the_results": {"notes": ["The free electrons' plasma energy is 3.15 eV (3.2 across c and 3.0 along c). With the transitions between bands, the lowest plasmon lies at 13.14 eV, where the mean ε₁ rises through zero and ε₂, with the free electrons' part, is 0.18.", "The mean ε₂ of the transitions between bands is already over 1 at 0.3 eV, the lowest energy that is looked at, so no onset is given. A clear window, in which it stays under 1 just above the plasmon, is looked for only where the plasmon lies under 5 eV.", "The absorption of a small sphere of it in water has no strong, clear peak between 0.5 and 5 eV, but rises to 70 μm² per μm³ by 5 eV. The sphere's plasmon needs ε₁ near −3.5 and a small ε₂."]}, "run_times": {"this_property": ["r²SCAN single point with independent-particle optics (12 atoms, 256 k-points, 116 empty bands): 34 min on 4 vCPUs (AMD EPYC)."]}}